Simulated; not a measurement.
{"formula": "CsBiZnSe3", "space_group": "P2_1/m", "property": "orbital make-up of the electronic states", "method": {"name": "r²SCAN+rVV10, with Löwdin's projections of the states", "program": "our DFT code", "known_error": "In our tests on 61 crystals, our DFT code and VASP agreed within 0.05 eV on a centre and 1 point on a share nine times in ten, but another choice of orbitals often changes a share by 10 to 60% of itself, and typically moves a centre by 0.1 eV, or by 0.3 for an early metal's d and 0.7 for a metal's p."}, "notes": ["Our DFT code projects the states on free atoms' orbitals, made orthogonal by Löwdin's method, and our own script averages over energy, so counts and shares are approximate.", "A shell's centre is the mean energy of the middle 80% of its filled states, over all its element's atoms, and its marks are the means around their 10% and 90% points. Its count includes its share of the bonds, so a formally empty shell has one too.", "In our tests against measurement (in arXiv:1505.05245 and arXiv:2007.11150), r²SCAN put the d states of Zn and Cd 1.6 to 3.2 eV too high.", "Energies are from the valence-band top, and states are counted down to −17 eV. A shell may have gaps between its marks, so its centre is a mean and needn't be a level. Weight in a distant band can pull a mark far out, and the centre too.", "The shares of the highest filled and the lowest empty state are means over any states that are degenerate with them. Those within 0.3 eV can differ, since a flatter band nearby can outweigh that state.", "The rest of the states lies in shells that aren't named, such as most elements' outer s, or in no orbital, as between the atoms. Most metals' empty p shells aren't projected on, so their neighbours' counts and shares take in part of that weight.", "The empty d shell of Cs isn't projected on, so the other atoms' shares take in part of that weight.", "These states are calculated without spin–orbit coupling, which would split Bi 6p, Cs 5p and Se 4p.", "The remaining notes are on the crystal's structure and ground state.", "Without spin–orbit coupling, the gap in r²SCAN+rVV10 of a compound of Pb, Bi or Po can be far wider than the real one, as it is in PbTe and Bi₂Te₃.", "With spin–orbit coupling a gap in r²SCAN+rVV10 is usually too narrow, so it needn't be nearer the real one than the gap without."], "structure": {"cell": {"a": 9.798, "b": 4.187, "c": 10.028, "beta": 109.46}, "sites": [["Cs", "2e", 0.2043, 0.25, 0.2455], ["Bi", "2e", 0.6658, 0.25, 0.1297], ["Zn", "2e", 0.0827, 0.25, 0.6117], ["Se", "2e", 0.123, 0.25, 0.8652], ["Se", "2e", 0.5356, 0.25, 0.8385], ["Se", "2e", 0.8183, 0.25, 0.4637]], "relaxed_in": "r²SCAN+rVV10", "starting_structure": "a calculated one from the Alexandria database"}, "values": {"filled_shells": {"Cs 5p": {"electrons_per_atom": 6.0, "centre_eV": -8.06, "lower_mark_eV": -8.4, "upper_mark_eV": -7.8}, "Bi 6s": {"electrons_per_atom": 2.0, "centre_eV": -9.82, "lower_mark_eV": -13.2, "upper_mark_eV": -2.9}, "Bi 6p": {"electrons_per_atom": 2.3, "centre_eV": null, "lower_mark_eV": null, "upper_mark_eV": -1.8}, "Zn 3d": {"electrons_per_atom": 10.0, "centre_eV": -6.35, "lower_mark_eV": -6.5, "upper_mark_eV": -6.1}, "Se 4p": {"electrons_per_atom": 4.9, "centre_eV": -1.79, "lower_mark_eV": -4.5, "upper_mark_eV": -0.5}}, "shares_within_0.3_eV_of_the_valence_band_top_percent": {"Se 4p": 85, "Bi 6s": 10, "Bi 6p": 1, "Zn 3d": 1, "the rest": 3}, "shares_within_0.3_eV_of_the_conduction_band_bottom_percent": {"Bi 6p": 56, "Se 4p": 17, "the rest": 26}, "shares_of_the_highest_filled_state_percent": {"Se 4p": 86, "Bi 6s": 10, "Bi 6p": 1, "Zn 3d": 1, "the rest": 3}, "shares_of_the_lowest_empty_state_percent": {"Bi 6p": 56, "Se 4p": 14, "the rest": 30}}, "ground_state": {"method": "r²SCAN+rVV10", "program": "our DFT code", "energy_above_hull_meV_per_atom": 21, "magnetic_order": "none"}, "notes_on_the_results": {"notes": ["Part of Bi 6p lies far down, among the s bands, which pull its lower mark down to −10.8 eV, and can pull its centre too, which comes out at −3.64 eV, so neither is given as a value.", "The highest energy at which Cs 5p holds most of the states is −7.75 eV, and the next band begins 1.15 eV above that."]}, "run_times": {"this_property": ["Our DFT code, r²SCAN+rVV10 single point with density of states (12 atoms, 54 k-points, 468-point k-mesh for the density of states): 45 s on 16 vCPUs (Intel Xeon)."]}}